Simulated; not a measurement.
{"step": "IrF2* + H* → IrF* + HF*", "covered_by": "N*, 4 in the cell, or 3.7 a nm²", "face": "Ir(211)", "about": "Part of a network of reactions for the thermal atomic layer deposition of Ir on itself. The slab was cut from the crystal at rev-vdW-DF2's lattice (a = 3.859 Å), and is 8.5 Å thick, with its lowest 50% of atoms held. It has (111) terraces three atoms wide, between (100) steps. In rev-vdW-DF2's tests of this slab with Cl, CO and an adatom, a finer k-mesh than the energies' moved an energy of adsorption by up to 0.008 eV (0.4%), a wider cell (where the site was the same) by 0.009 eV (0.5%), and more held layers by 0.02 eV (1.2%), where the percentages are of those energies' mean size.", "method": "Plane-wave PAW DFT in our DFT code. rev-vdW-DF2 made the structures and vibrations, from starts that learned potentials proposed, and r²SCAN+rVV10, optB88-vdW and RPBE are single points on those structures. optB88-vdW is close kin to rev-vdW-DF2, so their agreement shows little. RPBE has no dispersion, so it binds large fragments too weakly, to the slab and to each other. A star marks what is adsorbed. Energies are electronic, with no zero-point energy unless they say so. PET-MAD ran with D3 dispersion. The slab is Ir72, with its lowest 36 atoms held, in a cell of 1.09 nm² by 25 Å, with a dipole correction. Its k-mesh is 2×2 shifted for structures and 3×3 shifted for energies, which are extrapolated from a Gaussian smearing of 0.2 eV. Each energy had a search for lower electronic states. rev-vdW-DF2's also tested for a magnet, and the other methods have spin only where it found one. In a bond or a structure the slab's atoms are marked (s) and the layer's (l), and z is from the slab's highest atom under the layer alone. Atoms count as bonded within 1.22 times the sum of their covalent radii plus 0.1 Å, and hollows of different stacking aren't told apart. Wavenumbers are with the slab held still, so by the reduced mass the stretch of a bond to one of its atoms is too low, by up to about half where that atom is much the lighter. The layer is held still too, so the stretch of a heavy atom's bond to one of its light atoms can be several times too low. The layer's copies are spectators, and whatever the equation names is added to them. Every structure has that same count, which stay whole on the slab but are arranged anew, and its energy is taken against the layer alone, as its own search arranged it, which needn't be the lowest way. What is added can squeeze the spectators into the rest of a small cell, which can cost more than on a wide face at this coverage. Only a metal atom that is added, bare or in a complex, may bond to spectators, and not if one of its ligands is their like. Any other bond to one counts as another species, and so as another step. Whether such a layer would form, or last at a process's temperature, isn't tested here. Each reactant and product is at its lowest found, in a cell of its own with the whole layer.", "the_layer_alone_in_rev-vdW-DF2": {"copies_by_their_bonds": {"N to 2 Ir": 3, "N to 3 Ir": 1}}, "search": "The learned potential PET-MAD began 18 scans and 40 guesses with the bonds half made, tried tops in 64 further arrangements of the spectators, and refined the lowest. DFT tried 3 of its lowest paths, and a lower one may exist. Moves between sites, of the spectators too, are taken to be faster than the step.", "known_errors": ["Against 15 barriers of small molecules on Ru, Rh, Ir and NiAl, derived from measurements (three are those of functionals that match molecular beams, one of them RPBE), the mean absolute error was 0.41 eV (46% of the mean size) in rev-vdW-DF2, 0.50 (55%) in r²SCAN+rVV10, 0.35 (39%) in optB88-vdW and 0.16 (18%) in RPBE. On average rev-vdW-DF2 put the 7 from the gas 0.56 eV (77%) too low, the 5 splittings on the surface 0.29 eV (31%) too low and the 3 recombinations 0.28 eV (22%) too high. In rev-vdW-DF2, 29 differences between them of over 0.2 eV (0.87 on average) were 58% off, and 86% had the right sign. So rev-vdW-DF2 missed our pass mark (0.2 eV and 25%, with differences under 50% off and 85% right in sign). RPBE met it. Trends between faces are barely tested. No measured case had a halogen, a precursor or a large ligand, or was on Mo or a silicide.", "In all 26 whole reactions that were checked against tabulated enthalpies (of metal halides, carbonyls and RuO₄), all four methods put the way from the gaseous precursor to the film too far uphill, by a mean 1.6 to 1.9 eV a molecule (47% to 57% of the mean size). Their spread doesn't show this error, and how it's shared among the steps is unknown.", "That check is of clean faces. Among spectators only two values were checked, water's binding among O on Ru and CO's barrier to burning among O on Rh (with 0.44 of a layer, against the measured 0.5), and the mean absolute error was 0.18 eV (20% of the mean size) in rev-vdW-DF2, 0.33 (37%) in r²SCAN+rVV10, 0.18 (21%) in optB88-vdW and 0.27 (30%) in RPBE. These are too few for a pass.", "A lower arrangement may exist. A fragment that is no step's reactant has seldom had such a start.", "Of 161 random states and tops on covered faces, a search twice as long from another seed found one lower by over 0.1 eV for 29 (18%), by 1.12 eV at most, and only a higher one for 25. It found one for 1 of the 2 that had none.", "In 14 random cases with no spin in the narrower cells, VASP's r²SCAN+rVV10 gave the saddles' heights over their two ends within 0.008 eV of this program's on average (1.0% of their mean size), and 0.04 eV at worst."], "outcome": "The top is a saddle that was converged on DFT's forces, with a negative curvature along its mode. DFT relaxations from its two sides gave the structures before and after it. Those could stop at 0.05 eV/Å, so either may be a shelf and no true minimum.", "top_above_the_reactants_eV": {"covered": {"rev-vdW-DF2": 0.2, "r²SCAN+rVV10": 0.4, "optB88-vdW": 0.17, "RPBE": 0.19, "range": "0.23 eV, 96% of their mean size (0.23 eV without RPBE)"}, "clean": {"rev-vdW-DF2": 0.66, "r²SCAN+rVV10": 0.89, "optB88-vdW": 0.66, "RPBE": 0.64}}, "top_above_the_products_eV": {"covered": {"rev-vdW-DF2": 0.54, "r²SCAN+rVV10": 0.5, "optB88-vdW": 0.57, "RPBE": 0.74, "range": "0.24 eV, 41% of their mean size (0.07 eV without RPBE)"}, "clean": {"rev-vdW-DF2": 0.61, "r²SCAN+rVV10": 0.62, "optB88-vdW": 0.61, "RPBE": 0.8}}, "reaction_energy_eV": {"covered": {"rev-vdW-DF2": -0.34, "r²SCAN+rVV10": -0.1, "optB88-vdW": -0.4, "RPBE": -0.55, "range": "0.45 eV, 129% of their mean size (0.30 eV without RPBE)", "signs": "agree"}, "clean": {"rev-vdW-DF2": 0.04, "r²SCAN+rVV10": 0.27, "optB88-vdW": 0.05, "RPBE": -0.16}}, "rise_of_the_top_from_the_clean_face_eV": {"rev-vdW-DF2": 0.17, "r²SCAN+rVV10": 0.16, "optB88-vdW": 0.21, "RPBE": 0.26, "range": "0.10 eV, 50% of their mean size (0.05 eV without RPBE)", "signs": "agree"}, "rates": {"about": "By transition-state theory, at kT/h over the highest in free energy of the top and the two sides, with no tunnelling, diffusion or count of equivalent paths. Where two fragments meet, a constant is per site, and is to be multiplied by both coverages. The adsorbate's atoms vibrate harmonically on a rigid slab, with imaginary modes and those under 50 cm⁻¹ raised to that, which understates the entropy of what is loosely bound. They leave out the layer's own vibrations and the entropy of its arrangements.", "°C": [200, 300, 400], "forward": {"rev-vdW-DF2_zero_point_change_to_the_top_eV": -0.06, "rev-vdW-DF2_prefactor_over_the_top_at_300_°C_per_s": "5.5e+12", "log10_rate_constant_per_s": {"rev-vdW-DF2": [11.2, 11.5, 11.7], "r²SCAN+rVV10": [9.0, 9.7, 10.2], "optB88-vdW": [11.5, 11.7, 11.9], "RPBE": [11.3, 11.6, 11.8], "range": [2.5, 2.0, 1.7], "range_without_RPBE": [2.5, 2.0, 1.7]}}, "backward": {"rev-vdW-DF2_zero_point_change_to_the_top_eV": -0.13, "rev-vdW-DF2_prefactor_over_the_top_at_300_°C_per_s": "3.5e+11", "log10_rate_constant_per_s": {"rev-vdW-DF2": [7.3, 8.0, 8.5], "r²SCAN+rVV10": [7.6, 8.3, 8.8], "optB88-vdW": [6.9, 7.7, 8.3], "RPBE": [5.1, 6.2, 7.0], "range": [2.5, 2.1, 1.8], "range_without_RPBE": [0.7, 0.6, 0.5]}}}, "in_rev-vdW-DF2": {"apart": {"IrF2*": "Ir to 5 Ir; F to 1 Ir", "H*": "H to 2 Ir", "IrF*": "Ir to 5 Ir", "HF*": "no bond to the slab"}, "along_the_path": {"before": {"eV_against_the_top_on_the_structures_mesh": -0.24, "parting_Ir1–F3_Å": 1.93, "forming_F3–H4_Å": 2.58, "bonded": "Ir to 5 Ir; H to 1 Ir"}, "top": {"eV_against_the_top_on_the_structures_mesh": 0.0, "parting_Ir1–F3_Å": 2.09, "forming_F3–H4_Å": 1.36, "bonded": "Ir to 5 Ir; H to 1 Ir"}, "after": {"eV_against_the_top_on_the_structures_mesh": -0.49, "parting_Ir1–F3_Å": 3.39, "forming_F3–H4_Å": 0.95, "bonded": "Ir to 5 Ir"}}, "at_the_top": {"bonds_to_the_slab_Å": {"Ir1–Ir(s)": [2.57, 2.6, 2.6, 2.62, 2.76], "H4–Ir(s)": [1.74]}, "own_bonds_Å": {"Ir1–F2": 1.92, "Ir1–F3": 2.09}, "bader_charge_e": -0.19, "bader_charges_e": {"Ir1": 0.65, "F2": -0.53, "F3": -0.58, "H4": 0.27}, "work_function_eV": {"the_layer_alone": 6.01, "with_it": 6.56}, "wavenumbers_cm-1": "644i 43 89 112 119 140 176 332 474 572 645 993", "to_the_nearest_spectators_Å": ["H4–N(l) 3.35", "Ir1–N(l) 4.17", "Ir1–N(l) 4.19"], "structure_Å": "Ir1 0.00 0.00 0.68; F2 0.64 -0.49 2.42; F3 -0.51 1.75 1.69; H4 -0.72 2.66 0.70; Ir(s) -1.01 0.95 -1.55; Ir(s) 1.13 -0.79 -1.53; Ir(s) 1.48 1.79 -0.82; Ir(s) -2.34 -0.80 -0.05; Ir(s) -0.32 -2.47 -0.06; Ir(s) -0.66 3.46 -0.85; N(l) 1.07 5.46 1.19; N(l) -4.09 -0.83 0.73; N(l) 0.01 -4.19 0.71"}}, "doubts": ["Some of these results are doubtful; see the notes after them."], "notes_on_the_results": {"doubts": ["In rev-vdW-DF2 2 of 5 starts of IrF2* didn't stay as they were. The lowest of those became IrF* + F*, 0.15 eV below the given state, which may be short-lived.", "In rev-vdW-DF2 1 of 3 starts of IrF2* on the clean face didn't stay as they were. The lowest of those became IrF* + F*, 0.30 eV below the given state, which may be short-lived."]}, "run_times": ["a search for a fragment's layers with the learned potential PET-MAD (96 atoms): 7,419 s on 16 vCPUs (AMD EPYC).", "anneals by molecular dynamics, and relaxations with a learned potential, and not DFT (76 atoms): 122 s on one shared H100.", "relaxations with a learned potential, and not DFT (76 atoms): 1 s on one shared H100.", "rev-vdW-DF2 relaxation of a slab in our DFT code, 4 runs (76 atoms): 93 to 118 s each on 16 vCPUs (AMD EPYC).", "rev-vdW-DF2 single point on a slab in our DFT code, with a search for lower electronic states, 3 runs (76 to 80 atoms): 29 to 557 s each on 16 vCPUs (AMD EPYC, Intel Xeon).", "a search for a fragment's poses with the learned potential PET-MAD (75 atoms): 497 s on 16 vCPUs (AMD EPYC).", "a search for a step's saddles with the learned potential PET-MAD, 2 runs (76 to 80 atoms): 1,132 to 2,085 s each on 16 vCPUs (Intel Xeon).", "a search for a fragment's poses among spectators with the learned potential PET-MAD (79 atoms): 209 s on 16 vCPUs (AMD EPYC).", "rev-vdW-DF2 search for a saddle and its ends in our DFT code, with the learned potential PET-MAD choosing the steps (80 atoms): 1,046 s on 16 vCPUs (AMD EPYC).", "r²SCAN+rVV10 single point on a slab in our DFT code, with a search for lower electronic states, 2 runs (76 to 80 atoms): 226 to 378 s each on 16 vCPUs (AMD EPYC, Intel Xeon).", "optB88-vdW single point on a slab in our DFT code, with a search for lower electronic states, 2 runs (76 to 80 atoms): 43 to 47 s each on 16 vCPUs (AMD EPYC).", "RPBE single point on a slab in our DFT code, with a search for lower electronic states, 2 runs (76 to 80 atoms): 47 to 78 s each on 16 vCPUs (AMD EPYC).", "rev-vdW-DF2 force constants of an adsorbate by finite differences in our DFT code (80 atoms): 1,359 s on 16 vCPUs (Intel Xeon)."]}